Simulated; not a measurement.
{"formula": "Mg2NiH4", "space_group": "C2/c", "property": "electronic permittivity and Born charges", "method": {"name": "HSE06 perturbation theory, with the ions held, on the structure from r²SCAN", "program": "dft", "known_error": "In our tests of HSE06 on 19 crystals without moments, the electronic permittivity was typically 2% from the measured one, and at worst 35% too low."}, "notes": ["The indices and the reflectance, at normal incidence, hold well below the gap and above the vibrations, and the polarisability is by Clausius and Mossotti's relation. A single permittivity is a mean over directions, and the single index and the reflectance follow from the mean electronic permittivity. The principal indices are listed lowest first, and the birefringence is their spread.", "Tensors have x along a and y in the plane of a and b, and a Born tensor is that of the atom at its site's listed position, with a row for each direction of the field. An element's sites are numbered in the structure's order.", "The structure's stability wasn't tested in HSE06.", "The remaining notes are on the crystal's structure and ground state.", "The gap in r²SCAN is typically 20 to 30% too narrow, by our tests."], "caution": "Some of these results are doubtful; see the notes after them.", "structure": {"cell": {"a": 14.259, "b": 6.349, "c": 6.426, "beta": 113.52}, "sites": [["Mg", "4e", 0, 0.025, 0.25], ["Mg", "4e", 0, 0.5275, 0.25], ["Mg", "8f", 0.236, 0.0129, 0.9207], ["Ni", "8f", 0.1202, 0.2301, 0.0822], ["H", "8f", 0.0116, 0.2921, 0.0554], ["H", "8f", 0.1235, 0.0106, 0.5771], ["H", "8f", 0.1385, 0.3146, 0.8776], ["H", "8f", 0.2093, 0.3059, 0.3025]], "relaxed_in": "r²SCAN", "starting_structure": "a calculated one from the Materials Project"}, "values": {"electronic_permittivity": 6.37, "refractive_index": 2.52, "principal_refractive_indices": [2.517, 2.524, 2.533], "birefringence": 0.016, "reflectance_below_the_gap": 0.187, "electronic_polarisability_Å3_per_formula_unit": 10.2, "electronic_permittivity_tensor": [[6.37, 0, 0], [0, 6.34, 0], [0, 0, 6.42]], "born_charges_e": [{"site": "Mg1", "mean": 2.09, "tensor": [[2.2, 0, -0.08], [0, 2.01, 0], [-0.19, 0, 2.06]]}, {"site": "Mg2", "mean": 1.95, "tensor": [[1.87, 0, -0.03], [0, 1.95, 0], [0.05, 0, 2.03]]}, {"site": "Mg3", "mean": 2.01, "tensor": [[1.96, 0.09, 0.04], [0.22, 2.0, 0.21], [0.02, 0.11, 2.07]]}, {"site": "Ni", "mean": -2.12, "tensor": [[-2.05, 0.13, 0.14], [0.07, -2.17, 0.06], [0.17, -0.01, -2.15]]}, {"site": "H1", "mean": -0.49, "tensor": [[-0.8, 0.18, 0.04], [0.19, -0.4, 0.02], [-0.03, 0, -0.26]]}, {"site": "H2", "mean": -0.47, "tensor": [[-0.3, -0.04, 0], [-0.02, -0.73, 0.04], [-0.01, 0.01, -0.37]]}, {"site": "H3", "mean": -0.42, "tensor": [[-0.52, -0.1, 0.17], [-0.1, -0.22, 0.23], [0.16, 0.2, -0.51]]}, {"site": "H4", "mean": -0.53, "tensor": [[-0.33, -0.17, -0.34], [-0.13, -0.45, -0.32], [-0.25, -0.32, -0.82]]}]}, "ground_state": {"method": "r²SCAN", "program": "dft", "energy_above_hull_meV_per_atom": 0, "magnetic_order": "none"}, "notes_on_the_results": {"notes": ["Those differ slightly, which adds to the error of any difference between the runs, and can by itself fail a check.", "The field's first k-mesh was too coarse, so HSE06's response is from a finer one."]}, "run_times": {"this_property": ["HSE06 single point (28 atoms, 16 k-points): 23 s on 16 vCPUs (Intel Xeon).", "HSE06 DFPT permittivity and Born charges with their ground state (28 atoms, 16 k-points): 15 min on 16 vCPUs (Intel Xeon).", "r²SCAN DFPT permittivity and Born charges with their ground state (28 atoms, 16 k-points): 68 s on 16 vCPUs (Intel Xeon).", "r²SCAN DFPT permittivity and Born charges with their ground state (28 atoms, 60 k-points, further k-points of its own for the field's response): 45 s on 16 vCPUs (AMD EPYC).", "HSE06 DFPT permittivity and Born charges with their ground state (28 atoms, 60 k-points, further k-points of its own for the field's response): 2.8 min on 32 vCPUs (Intel Xeon).", "Together these used 6.1 vCPU-hours."]}}